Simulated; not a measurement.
{"formula": "AuSb2", "space_group": "Pa-3", "property": "Bader charges", "method": {"name": "r²SCAN, with Bader's analysis of the density", "program": "our DFT code", "known_error": "In our tests on over 100 crystals, our DFT code's and VASP's mean charges of an element differed by 0.01 e in the median, and by about 0.3 e at most, in perchlorates, where our DFT code's match a calculation with all the electrons."}, "notes": ["A Bader charge is not an oxidation state: in a salt it's usually smaller, and in an alloy it also counts how the atoms share the space.", "Our own script averages the atoms' charges, and gives any maximum of the density on a bond between two like atoms of a non-metal or metalloid to those atoms.", "Electrons between the atoms, as in an electride, count as an atom's unless the density has a maximum there.", "The values leave out spin–orbit coupling."], "values": {"mean_charges_e": {"Au": -0.66, "Sb": 0.33}, "mean_basin_volumes_Å3": {"Au": 24.0, "Sb": 26.2}}, "structure": {"cell": {"a": 6.734}, "sites": [["Au", "4a", 0, 0, 0], ["Sb", "8c", 0.3764, 0.3764, 0.3764]], "relaxed_in": "r²SCAN", "starting_structure": "a measured one from the Crystallography Open Database"}, "ground_state": {"method": "r²SCAN", "program": "our DFT code", "energy_above_hull_meV_per_atom": 0, "magnetic_order": "none"}, "run_times": {"this_property": ["Our DFT code, r²SCAN single point with Bader charges (12 atoms, 432 k-points): 38 s on 4 vCPUs (AMD EPYC)."]}}